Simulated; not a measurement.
{"formula": "AgMnF4", "space_group": "P2_1/c", "property": "relaxed structure and formation energy", "method": {"name": "r²SCAN+U (U = 1.7 eV on Mn)", "program": "dft", "known_error": "On oxides and halides with a U in our tests, it missed measured formation enthalpies by 0.03 eV per atom and volumes by 1% on average. Its competing phases and elements may have used any of our builds. Put on one zero, their energies agreed within 0.13 meV per atom in nine of ten, but about one magnetic run in fifty ended in another state."}, "notes": ["A learned potential took the relaxation's first steps, and DFT finished it. No distortion of lower symmetry was looked for, except any that an order of spins or orbitals brings, so the crystal may be unstable against one.", "The hull is built from a list of measured and predicted phases of these elements, in the same method. Most of those were relaxed by a learned potential and then loosely by DFT, which in a few left the potential's cell as it was.", "The energies of the metals with a U, and of O₂, F₂ and Cl₂, each have a shift that is fitted to measured formation enthalpies.", "In our tests on fluorides of Cr and Co, the method favoured the metal's higher valence by about 0.2 eV per metal atom, which bears on the energy above the hull.", "A label such as F1 counts that element's sites, in the structure's order.", "The formation energy is relative to fcc Ag, Mn's fitted energy and F₂'s fitted energy.", "In our tests on five chlorides and bromides, the gap in r²SCAN with a U was up to 1.5 eV too narrow. We have tested no fluoride, whose gap may be several eV too narrow.", "r²SCAN+U can choose the wrong magnetic order, or give one to a crystal that really has none."], "caution": "Some of these results are doubtful; see the notes after them.", "structure": {"cell": {"a": 5.61, "b": 5.257, "c": 5.319, "beta": 95.07}, "sites": [["Ag", "2a", 0, 0, 0], ["Mn", "2d", 0.5, 0, 0.5], ["F", "4e", 0.2012, 0.1307, 0.4064], ["F", "4e", 0.3809, 0.8303, 0.7744]], "relaxed_in": "r²SCAN+U (U = 1.7 eV on Mn)", "before_relaxation": {"source": "a calculated one, made by putting other elements into a structure from the Materials Project or the Crystallography Open Database and relaxing it with the learned potential PET-OMat", "space_group": "P2_1/c", "cell": {"a": 6.105, "b": 5.117, "c": 5.866, "beta": 105.57}, "sites": [["Ag", "2a", 0, 0, 0], ["Mn", "2d", 0.5, 0, 0.5], ["F", "4e", 0.2047, 0.1415, 0.4016], ["F", "4e", 0.392, 0.7395, 0.678]]}}, "values": {"formation_energy_eV_per_atom": -2.283, "energy_above_hull_meV_per_atom": 0, "band_gap_eV": 1.24, "gap_is_direct": false, "least_direct_gap_eV": 1.37, "density_g_per_cm3": 5.08, "volume_Å3_per_atom": 13.02, "magnetic_order": "ferromagnetic", "kind_of_order_is_decided_in_this_method": false, "net_moment_μB_per_formula_unit": 4.0, "dimensions_of_bonding": 3, "is_polar": false, "nearest_neighbours_Å": {"Mn–F": 1.84, "Ag–F": 2.32}, "neighbours": {"Ag": "6 F (2 at 2.32, 2 at 2.45 and 2 at 2.69 Å) [2 more F at 3.03 Å]", "Mn": "6 F (2 at 1.84, 2 at 1.88 and 2 at 2.18 Å) [MnF₆ octahedron, uneven bonds, angles 85 to 95°]", "F1": "1 Mn at 1.84 Å and 2 Ag at 2.32 and 2.45 Å", "F2": "2 Mn at 1.88 and 2.18 Å (134° apart) and 1 Ag at 2.69 Å"}, "shortest_distances_of_other_pairs_Å": {"Ag–Mn": 3.69, "Ag–Ag": 3.74, "Mn–Mn": 3.74}, "lowest_mixture_of_other_formulas": [{"formula": "Ag2MnF5", "space_group": "C2/c", "share_of_atoms": 0.533, "formation_energy_eV_per_atom": -2.017, "structure_is_from": "OQMD"}, {"formula": "AgMn3F10", "space_group": "Fddd", "share_of_atoms": 0.467, "formation_energy_eV_per_atom": -2.559, "structure_is_by_analogy": true}], "energy_above_that_mixture_meV_per_atom": -13}, "notes_on_the_results": {"notes": ["The crystal's relaxation moved far from the starting structure.", "Through its 6 F, Ag shares corners with 4 Ag (Ag–F–Ag 103°) and 8 Mn. Through its 6 F, Mn shares corners with 8 Ag and 4 Mn (Mn–F–Mn 134°).", "Another structure of this formula, one from our own calculations in space group P2_1/c too but with its atoms arranged differently, lies 6 meV per atom above the crystal.", "The relaxed crystal is itself among the listed phases, one from our own calculations.", "The magnetic order is undecided, since the lowest states are too close to rank with confidence.", "The gap depends on the order: in r²SCAN+U and on the same k-points, another state, with opposed spins and no net moment, has a gap that is 0.19 eV wider.", "Occupations of the d shells' natural orbitals, out of 1 for each spin, with U = 1.7 eV on Mn: Mn, majority 1.00, 0.99 × 2, 0.98, 0.40 and minority 0.21, 0.11, 0.08, 0.06, 0.05.", "The electrons with a U may settle in several states, and this is the lowest that a search found in this cell.", "The band gap is indirect, from Γ to a point near k = (0.33, 0, −0.36). Both edges of the gap belong to the majority spin. The least direct gap within one spin lies at a point near k = (0.31, 0, −0.26). Here k is in the reciprocal axes of the conventional cell."]}, "run_times": {"relaxation_and_ground_state": ["The learned potential PET-OMat, first guess at the structure, which DFT may not use (12 atoms): 7 s on 4 vCPUs (AMD EPYC).", "r²SCAN+U single point, 14 runs (spin-polarised): from 10 s (12 atoms, 36 k-points, light settings) to 44 s (24 atoms, 32 k-points, light settings) on 4 vCPUs (AMD EPYC), summing to 4.6 min.", "r²SCAN+U single point, 16 runs (spin-polarised): from 8 s (12 atoms, 168 k-points, light settings) to 1.8 min (48 atoms, 64 k-points) on 16 vCPUs (AMD EPYC), summing to 6.3 min.", "r²SCAN+U search for the lowest filling of the orbitals, 2 runs (12 atoms, spin-polarised, light settings): 8 s (18 k-points) and 14 s (3×3×3 k-mesh) on 4 vCPUs (AMD EPYC).", "r²SCAN+U relaxation, 3 runs (spin-polarised): from 17 s (12 atoms, 54 k-points, 2 steps) to 23 s (24 atoms, 36 k-points, 5 steps) on 16 vCPUs, summing to 60 s.", "r²SCAN+U single point with band energies, 3 runs (12 atoms, 256 k-points, spin-polarised): from 13 s (bands at 25 k-points) to 18 s (bands at 134 k-points) on 16 vCPUs (AMD EPYC), summing to 44 s.", "Together these used 2.5 vCPU-hours."]}}